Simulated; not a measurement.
{"material": "P6/mmm VB₂(10-11) on Cmcm CrB(111)", "family": "joints between two conductors", "design": {"substrate": "CrB", "film": "VB2", "fit": 1}, "method": "One abrupt interface between two stoichiometric slabs in vacuum, at 0 K, with the film strained to the substrate. Indices are on the axes of each space group's standard setting. Each crystal was relaxed beforehand in r²SCAN+rVV10 in VASP. The learned potential PET-MAD ranked its faces and endings, and with D3 chose the arrangement, and but for magnetic metals and some other magnets set the film's thinning and inner displacements and each slab's far face, which DFT holds as they are. r²SCAN+rVV10 in our DFT code (PAW, 480 eV, dipole correction) relaxed up to 6 Å on each side of the interface, and the same atoms of each slab alone, for up to three pairs of endings. The values are those of the pair with the highest work of separation less the cost of its two cuts, which is the potential's less what the bare slabs gain in DFT.", "check_against_measurements": {"summary": "The works were compared with published values for 30 pairs. The 6 pairs of solid elements, whose values rest on estimated surface energies, were 0.27 J/m² off (root mean square), but the 24 of a metal on a carbide, nitride or boride, mostly measured as liquid drops and then raised by 28% (the median by which the solid metals' calculated surface energies exceed their liquids' measured surface tensions), were 1.3 J/m² too high on average, and their differences hardly beat predicting none (1.15 against 1.26 J/m²). The work functions of 41 faces, nearly all of elements, were 0.31 eV off, and 0.11 eV too low on average. Works between other compounds, and the distance, are unchecked. About a fifth of the library was added after this comparison: most of its magnets, ordered alloys and semimetals, every crystal of over 24 atoms, and those with Pr, Nd or a noble gas.", "properties": {"work of separation": {"bar": "missed, with an error in a change of 1.18 J/m², against a bar of 0.45 and 1.44 for predicting no change", "least_change_taken_as_resolved": "1.45 J/m²"}, "contact potential": {"bar": "missed, with an error in a change of 0.41 eV, against a bar of 0.30 and 0.82 for predicting no change", "least_change_taken_as_resolved": "0.45 eV"}}}, "warnings": ["Nothing tests how far the two crystals would react in time, or whether this interface could be grown. Other faces, endings or oxygen contents can give very different values."], "substrate": {"formula": "CrB", "space_group": "Cmcm", "lattice_lengths_A": [2.905, 7.79, 2.899], "face": "(111)", "cells_in_the_ending": 1, "outer_planes_before_relaxing": "CrB, CrB at 0.7 Å, CrB at 2.1 Å, CrB at 2.6 Å", "on_the_relaxed_bare_face": "each element's outermost atom lies at a depth of 0.0 Å for B and 0.3 Å for Cr", "bare_work_function_eV": 5.13}, "film": {"formula": "VB2", "space_group": "P6/mmm", "lattice_lengths_A": [2.986, 2.986, 3.008], "face": "(10-11)", "cells_in_the_ending": 1, "outer_planes_before_relaxing": "B, V at 0.3 Å, B at 0.7 Å, B at 2.0 Å", "on_the_relaxed_bare_face": "each element's outermost atom lies at a depth of 0.0 Å for B and 0.4 Å for V", "note": "The lattice lengths are the unstrained crystal's, and the bare levels the strained film's.", "bare_work_function_eV": 4.72}, "fit": "7 cells of VB₂(10-11) on 5 of CrB(111), with [4-51-3] along [01-1], in 82.6 Å² and 246 atoms; the film is strained by +1.5% and −1.8% in the plane and +0.2% along its normal", "values": {"work_of_separation_J_per_m2": 3.71, "shortest_distance_across_A": 1.76, "contact_potential_eV": -0.41}, "standard_errors": {}, "definitions": {"work_of_separation_J_per_m2": "The energy to part the interface into two relaxed slabs, with the film still strained.", "shortest_distance_across_A": "The shortest distance between an atom of the substrate and one of the film.", "contact_potential_eV": "The film's work function less the substrate's, on the bare faces that join."}, "search": ["the learned potential PET-MAD, with D3's dispersion, relaxed 32 placings, and has a work of separation of 4.29 J/m² for this one", "CrB ends, before relaxing and in one cell of its face, in CrB, CrB at 0.7 Å, CrB at 2.1 Å, CrB at 2.6 Å", "VB₂ ends, before relaxing and in one cell of its face, in B, V at 0.3 Å, B at 0.7 Å, B at 2.0 Å"], "other_endings": [], "bonding": "shortest distance across 1.76 Å (B–B, the film's atom first); contacts within 1.17 times their covalent radii and 0.7 Å of both atoms' shortest: B–B 3.6 per nm² at 1.76–1.88 Å, B–Cr 19.4 per nm² at 2.10–2.59 Å, V–B 8.5 per nm² at 2.12–2.59 Å, V–Cr 10.9 per nm² at 2.61–2.90 Å", "structure": {"cell_A": [[2.047, 8.056, 0.0], [-9.235, 4.028, 0.0], [0.0, 0.0, 35.84]], "symbols": "B Cr Cr B B Cr Cr B B Cr Cr B B Cr Cr B B Cr Cr B B Cr Cr B B Cr Cr B B Cr Cr B B Cr Cr B B Cr Cr B B Cr Cr B B Cr Cr B B Cr Cr B B Cr Cr B B Cr Cr B B Cr Cr B B Cr Cr B B Cr Cr B B Cr Cr B B Cr Cr B B Cr Cr B B Cr Cr B B Cr Cr B B Cr Cr B B Cr Cr B B Cr Cr B B Cr Cr B B Cr Cr B B Cr Cr B B Cr Cr B B V B B V B B V B B V B B V B B V B B V B B V B B V B B V B B V B B V B B V B B V B B V B B V B B V B B V B B V B B V B B V B B V B B V B B V B B V B B V B B V B B V B B V B B V B B V B B V B B V B B V B B V B B V B B V B B V B B V B B V B B V B B V B", "substrate_atoms": 120, "positions_from_the_learned_potential_A": [[-4.63, 7.36, 6.7], [-2.62, 7.91, 7.01], [-3.63, 5.42, 7.29], [-1.57, 6.08, 7.17], [-2.56, 6.72, 8.66], [-4.64, 7.35, 8.85], [-1.55, 4.88, 9.18], [-3.61, 5.5, 9.37], [-4.63, 6.22, 10.63], [-2.58, 6.82, 10.79], [-3.6, 4.37, 11.19], [-1.55, 4.97, 11.35], [-2.58, 5.7, 12.6], [-4.63, 6.3, 12.76], [-2.58, 7.87, 13.17], [-3.61, 4.46, 13.33], [-4.63, 5.19, 14.58], [-2.59, 5.79, 14.74], [-4.62, 7.36, 15.15], [-2.57, 7.96, 15.33], [-2.59, 4.7, 16.64], [-4.64, 5.25, 16.68], [-2.45, 6.92, 17.24], [-4.62, 7.27, 17.26], [-5.66, 11.39, 6.7], [-5.7, 3.88, 7.01], [-4.66, 9.44, 7.29], [-4.65, 2.05, 7.17], [-5.64, 2.69, 8.66], [-5.67, 11.38, 8.85], [-2.58, 8.91, 9.18], [-4.64, 9.53, 9.37], [-5.66, 10.24, 10.63], [-5.65, 2.8, 10.79], [-4.63, 8.4, 11.19], [-2.58, 9.0, 11.35], [-3.6, 9.72, 12.6], [-5.66, 10.33, 12.76], [-5.66, 3.85, 13.16], [-4.63, 8.48, 13.33], [-5.65, 9.21, 14.57], [-3.59, 9.79, 14.74], [-5.65, 11.38, 15.13], [-5.66, 3.95, 15.28], [-3.59, 8.63, 16.68], [-5.57, 9.33, 16.68], [-5.68, 2.79, 16.99], [-7.71, 3.56, 17.29], [0.5, 3.34, 6.7], [-6.72, 7.91, 7.01], [-7.74, 5.42, 7.29], [-5.68, 6.08, 7.17], [-6.66, 6.72, 8.66], [0.49, 3.32, 8.85], [-5.65, 4.88, 9.18], [-7.71, 5.5, 9.37], [0.5, 2.19, 10.63], [-6.68, 6.82, 10.79], [-7.71, 4.37, 11.19], [-5.66, 4.97, 11.35], [-6.68, 5.7, 12.6], [0.5, 2.27, 12.76], [-6.68, 7.88, 13.17], [-7.7, 4.45, 13.32], [-8.74, 5.16, 14.54], [-6.7, 5.79, 14.72], [0.5, 3.34, 15.13], [-6.7, 7.99, 15.32], [-6.67, 4.69, 16.55], [-8.73, 5.29, 16.61], [-6.71, 6.91, 17.06], [0.44, 3.32, 17.34], [-0.53, 7.36, 6.7], [1.48, 7.91, 7.01], [0.47, 5.42, 7.29], [-6.71, 10.1, 7.17], [1.54, 6.72, 8.66], [-0.54, 7.35, 8.85], [-6.68, 8.91, 9.18], [0.5, 5.5, 9.37], [-0.53, 6.22, 10.63], [1.53, 6.82, 10.79], [0.5, 4.37, 11.19], [-6.68, 9.0, 11.35], [-7.71, 9.72, 12.6], [-0.52, 6.3, 12.76], [1.52, 7.87, 13.16], [0.5, 4.45, 13.32], [-0.53, 5.18, 14.55], [-7.7, 9.79, 14.73], [-0.51, 7.35, 15.08], [1.54, 7.93, 15.28], [-7.75, 8.68, 16.66], [-0.51, 5.27, 16.63], [1.6, 6.78, 17.13], [-0.42, 7.35, 17.09], [-3.6, 3.34, 6.7], [-1.59, 3.88, 7.01], [-2.6, 1.39, 7.29], [-0.55, 2.05, 7.17], [-1.53, 2.69, 8.66], [-3.61, 3.32, 8.85], [-0.52, 0.85, 9.18], [-2.58, 1.47, 9.37], [-3.6, 2.19, 10.63], [-1.55, 2.8, 10.79], [-0.53, 8.4, 11.19], [-0.52, 0.95, 11.35], [-1.55, 1.67, 12.6], [-3.6, 2.27, 12.76], [-1.55, 3.85, 13.16], [-0.53, 8.49, 13.31], [-1.55, 9.2, 14.56], [-1.55, 1.74, 14.71], [-3.61, 3.34, 15.14], [-1.58, 3.97, 15.28], [0.56, 8.64, 16.58], [-1.44, 9.3, 16.67], [-1.59, 2.78, 16.92], [-3.6, 3.45, 17.37], [-2.99, 8.44, 29.14], [-0.69, 8.96, 28.72], [-2.74, 10.02, 28.71], [-3.75, 2.19, 27.22], [-3.0, 8.44, 26.84], [-0.79, 8.94, 26.55], [-3.94, 9.75, 25.24], [-3.78, 2.19, 24.92], [-3.04, 8.44, 24.59], [-1.93, 8.68, 23.28], [-3.97, 9.75, 22.98], [-3.8, 2.19, 22.65], [-4.18, 8.19, 21.35], [-1.96, 8.68, 21.02], [-3.98, 9.76, 20.71], [-2.92, 10.01, 19.33], [-4.21, 8.24, 19.13], [-2.03, 8.68, 18.67], [1.26, 7.86, 29.14], [-7.73, 4.36, 28.72], [-0.53, 1.39, 28.71], [-8.74, 5.65, 27.22], [1.25, 7.87, 26.84], [-7.82, 4.34, 26.55], [-1.74, 1.12, 25.24], [-8.77, 5.64, 24.92], [1.22, 7.87, 24.59], [-8.97, 4.08, 23.28], [-1.76, 1.12, 22.98], [-8.79, 5.64, 22.64], [0.08, 7.61, 21.35], [-8.98, 4.08, 21.02], [-1.77, 1.12, 20.69], [-0.68, 1.35, 19.33], [0.01, 7.63, 19.16], [-8.93, 4.09, 18.62], [-5.77, 3.26, 29.14], [-3.48, 3.78, 28.72], [-5.52, 4.84, 28.71], [-4.49, 5.07, 27.22], [-5.78, 3.27, 26.84], [-3.57, 3.76, 26.55], [-6.72, 4.58, 25.24], [-4.52, 5.07, 24.92], [-5.82, 3.26, 24.59], [-4.71, 3.5, 23.28], [-6.75, 4.58, 22.98], [-4.54, 5.07, 22.64], [-4.9, 11.07, 21.37], [-4.73, 3.5, 21.03], [-6.75, 4.58, 20.7], [-5.65, 4.83, 19.37], [-4.93, 11.03, 19.22], [-4.73, 3.54, 18.72], [-1.52, 2.68, 29.14], [0.78, 3.21, 28.72], [-1.27, 4.27, 28.71], [-0.24, 4.5, 27.22], [-1.53, 2.69, 26.84], [0.68, 3.19, 26.55], [-2.47, 4.0, 25.24], [-0.27, 4.49, 24.92], [-1.57, 2.69, 24.59], [-0.46, 2.93, 23.28], [-2.5, 4.0, 22.98], [-0.28, 4.49, 22.64], [-2.7, 2.43, 21.36], [-0.49, 2.93, 21.02], [-2.52, 4.0, 20.71], [-1.44, 4.24, 19.37], [-2.74, 2.41, 19.18], [-0.52, 2.93, 18.74], [-6.51, 6.13, 29.14], [-4.21, 6.66, 28.72], [-6.25, 7.72, 28.71], [-5.22, 7.95, 27.22], [-6.52, 6.14, 26.84], [-4.3, 6.64, 26.55], [-7.46, 7.45, 25.24], [-5.25, 7.95, 24.92], [-6.55, 6.14, 24.59], [-5.45, 6.38, 23.28], [-7.49, 7.45, 22.97], [-5.28, 7.95, 22.64], [-7.68, 5.89, 21.35], [-5.46, 6.4, 21.01], [-7.51, 7.45, 20.66], [-6.43, 7.68, 19.32], [-7.71, 5.88, 19.15], [-5.43, 6.39, 18.64], [-2.26, 5.56, 29.14], [0.04, 6.08, 28.72], [-2.0, 7.15, 28.71], [-0.97, 7.37, 27.22], [-2.27, 5.57, 26.84], [-0.05, 6.06, 26.55], [-3.21, 6.88, 25.24], [-1.0, 7.37, 24.92], [-2.3, 5.57, 24.59], [-1.2, 5.8, 23.28], [-3.24, 6.88, 22.98], [-1.02, 7.37, 22.64], [-3.43, 5.31, 21.36], [-1.22, 5.81, 21.02], [-3.26, 6.88, 20.7], [-2.19, 7.11, 19.37], [-3.45, 5.29, 19.16], [-1.28, 5.79, 18.68], [-7.24, 9.01, 29.14], [-4.94, 9.54, 28.72], [-6.99, 10.6, 28.71], [-5.96, 10.83, 27.22], [-7.25, 9.02, 26.84], [-5.04, 9.52, 26.55], [1.04, 6.3, 25.24], [-5.98, 10.82, 24.92], [-7.29, 9.02, 24.59], [-6.18, 9.26, 23.28], [1.02, 6.3, 22.97], [-6.01, 10.82, 22.64], [0.81, 4.74, 21.33], [-6.21, 9.27, 21.0], [0.98, 6.31, 20.68], [-7.2, 10.59, 19.34], [0.76, 4.74, 19.08], [-6.31, 9.27, 18.65]], "relaxed_positions_A": [[-4.63, 7.36, 6.7], [-2.62, 7.91, 7.01], [-3.63, 5.42, 7.29], [-1.57, 6.08, 7.17], [-2.56, 6.72, 8.66], [-4.64, 7.35, 8.85], [-1.55, 4.88, 9.18], [-3.61, 5.5, 9.37], [-4.63, 6.22, 10.63], [-2.58, 6.82, 10.79], [-3.6, 4.37, 11.19], [-1.55, 4.97, 11.35], [-2.58, 5.7, 12.6], [-4.63, 6.3, 12.76], [-2.58, 7.88, 13.19], [-3.6, 4.45, 13.34], [-4.62, 5.18, 14.57], [-2.57, 5.79, 14.76], [-4.63, 7.35, 15.18], [-2.57, 7.97, 15.37], [-2.56, 4.69, 16.69], [-4.6, 5.28, 16.66], [-2.46, 6.9, 17.28], [-4.62, 7.29, 17.32], [-5.66, 11.39, 6.7], [-5.7, 3.88, 7.01], [-4.66, 9.44, 7.29], [-4.65, 2.05, 7.17], [-5.64, 2.69, 8.66], [-5.67, 11.38, 8.85], [-2.58, 8.91, 9.18], [-4.64, 9.53, 9.37], [-5.66, 10.24, 10.63], [-5.65, 2.8, 10.79], [-4.63, 8.4, 11.19], [-2.58, 9.0, 11.35], [-3.6, 9.72, 12.6], [-5.66, 10.33, 12.76], [-5.66, 3.85, 13.17], [-4.63, 8.48, 13.34], [-5.65, 9.2, 14.59], [-3.59, 9.79, 14.76], [-5.64, 11.36, 15.14], [-5.64, 3.94, 15.3], [-3.57, 8.63, 16.73], [-5.56, 9.31, 16.72], [-5.65, 2.79, 17.02], [-7.65, 3.53, 17.27], [0.5, 3.34, 6.7], [-6.72, 7.91, 7.01], [-7.74, 5.42, 7.29], [-5.68, 6.08, 7.17], [-6.66, 6.72, 8.66], [0.49, 3.32, 8.85], [-5.65, 4.88, 9.18], [-7.71, 5.5, 9.37], [0.5, 2.19, 10.63], [-6.68, 6.82, 10.79], [-7.71, 4.37, 11.19], [-5.66, 4.97, 11.35], [-6.68, 5.7, 12.6], [0.5, 2.27, 12.76], [-6.68, 7.88, 13.19], [-7.7, 4.45, 13.33], [-8.73, 5.16, 14.56], [-6.68, 5.79, 14.73], [0.5, 3.32, 15.17], [-6.69, 8.0, 15.35], [-6.63, 4.68, 16.57], [-8.67, 5.27, 16.63], [-6.7, 6.86, 17.07], [0.44, 3.31, 17.41], [-0.53, 7.36, 6.7], [1.48, 7.91, 7.01], [0.47, 5.42, 7.29], [-6.71, 10.1, 7.17], [1.54, 6.72, 8.66], [-0.54, 7.35, 8.85], [-6.68, 8.91, 9.18], [0.5, 5.5, 9.37], [-0.53, 6.22, 10.63], [1.53, 6.82, 10.79], [0.5, 4.37, 11.19], [-6.68, 9.0, 11.35], [-7.71, 9.72, 12.6], [-0.52, 6.3, 12.76], [1.52, 7.88, 13.17], [0.5, 4.45, 13.34], [-0.52, 5.18, 14.58], [-7.69, 9.79, 14.75], [-0.51, 7.34, 15.11], [1.56, 7.93, 15.32], [-7.74, 8.66, 16.71], [-0.5, 5.28, 16.67], [1.66, 6.77, 17.22], [-0.41, 7.35, 17.12], [-3.6, 3.34, 6.7], [-1.59, 3.88, 7.01], [-2.6, 1.39, 7.29], [-0.55, 2.05, 7.17], [-1.53, 2.69, 8.66], [-3.61, 3.32, 8.85], [-0.52, 0.85, 9.18], [-2.58, 1.47, 9.37], [-3.6, 2.19, 10.63], [-1.55, 2.8, 10.79], [-0.53, 8.4, 11.19], [-0.52, 0.95, 11.35], [-1.55, 1.67, 12.6], [-3.6, 2.27, 12.76], [-1.55, 3.85, 13.18], [-0.53, 8.49, 13.32], [-1.55, 9.19, 14.58], [-1.54, 1.74, 14.75], [-3.59, 3.32, 15.17], [-1.57, 3.98, 15.31], [0.6, 8.64, 16.64], [-1.41, 9.28, 16.69], [-1.58, 2.77, 16.94], [-3.6, 3.48, 17.42], [-3.05, 8.45, 29.25], [-0.75, 8.97, 28.83], [-2.8, 10.03, 28.82], [-3.81, 2.2, 27.33], [-3.06, 8.46, 26.95], [-0.85, 8.95, 26.66], [-4.0, 9.77, 25.35], [-3.84, 2.2, 25.03], [-3.1, 8.45, 24.7], [-1.99, 8.69, 23.39], [-4.02, 9.76, 23.08], [-3.86, 2.2, 22.74], [-4.23, 8.21, 21.43], [-2.02, 8.69, 21.11], [-4.05, 9.77, 20.77], [-2.98, 10.02, 19.4], [-4.27, 8.24, 19.19], [-2.09, 8.7, 18.72], [1.2, 7.87, 29.25], [-7.79, 4.37, 28.83], [-0.59, 1.4, 28.82], [-8.8, 5.66, 27.33], [1.19, 7.88, 26.95], [-7.88, 4.35, 26.66], [-1.8, 1.13, 25.35], [-8.83, 5.66, 25.03], [1.16, 7.88, 24.7], [-9.03, 4.09, 23.39], [-1.82, 1.13, 23.08], [-8.84, 5.66, 22.74], [0.02, 7.63, 21.44], [-9.04, 4.09, 21.09], [-1.84, 1.13, 20.77], [-0.74, 1.37, 19.43], [-0.07, 7.64, 19.2], [-8.99, 4.14, 18.69], [-5.83, 3.27, 29.25], [-3.54, 3.79, 28.83], [-5.58, 4.86, 28.82], [-4.55, 5.08, 27.33], [-5.84, 3.28, 26.95], [-3.63, 3.77, 26.66], [-6.78, 4.59, 25.35], [-4.58, 5.08, 25.03], [-5.88, 3.27, 24.7], [-4.77, 3.51, 23.39], [-6.81, 4.59, 23.08], [-4.6, 5.08, 22.74], [-4.96, 11.08, 21.46], [-4.8, 3.51, 21.12], [-6.82, 4.59, 20.78], [-5.72, 4.83, 19.46], [-5.02, 11.04, 19.25], [-4.77, 3.56, 18.78], [-1.58, 2.69, 29.25], [0.71, 3.22, 28.83], [-1.33, 4.28, 28.82], [-0.3, 4.51, 27.33], [-1.59, 2.7, 26.95], [0.62, 3.2, 26.66], [-2.53, 4.01, 25.35], [-0.33, 4.5, 25.03], [-1.63, 2.7, 24.7], [-0.52, 2.94, 23.39], [-2.56, 4.01, 23.08], [-0.35, 4.51, 22.73], [-2.76, 2.44, 21.45], [-0.55, 2.94, 21.12], [-2.59, 4.01, 20.79], [-1.5, 4.26, 19.48], [-2.81, 2.44, 19.24], [-0.58, 2.96, 18.8], [-6.57, 6.15, 29.25], [-4.27, 6.67, 28.83], [-6.31, 7.73, 28.82], [-5.28, 7.96, 27.33], [-6.58, 6.15, 26.95], [-4.36, 6.65, 26.66], [-7.52, 7.46, 25.35], [-5.31, 7.96, 25.03], [-6.61, 6.15, 24.7], [-5.51, 6.39, 23.39], [-7.54, 7.47, 23.07], [-5.34, 7.96, 22.73], [-7.74, 5.9, 21.44], [-5.51, 6.4, 21.08], [-7.57, 7.47, 20.74], [-6.49, 7.69, 19.39], [-7.79, 5.9, 19.24], [-5.49, 6.38, 18.71], [-2.32, 5.57, 29.25], [-0.02, 6.09, 28.83], [-2.06, 7.16, 28.82], [-1.03, 7.38, 27.33], [-2.33, 5.58, 26.95], [-0.11, 6.07, 26.66], [-3.27, 6.89, 25.35], [-1.06, 7.38, 25.03], [-2.36, 5.58, 24.7], [-1.26, 5.82, 23.39], [-3.3, 6.89, 23.08], [-1.08, 7.38, 22.74], [-3.5, 5.33, 21.45], [-1.27, 5.84, 21.1], [-3.32, 6.89, 20.77], [-2.24, 7.12, 19.43], [-3.51, 5.3, 19.24], [-1.33, 5.78, 18.76], [-7.3, 9.02, 29.25], [-5.0, 9.55, 28.83], [-7.05, 10.61, 28.82], [-6.02, 10.84, 27.33], [-7.31, 9.03, 26.95], [-5.1, 9.53, 26.66], [0.98, 6.31, 25.35], [-6.04, 10.83, 25.03], [-7.35, 9.03, 24.7], [-6.24, 9.27, 23.39], [0.96, 6.31, 23.07], [-6.07, 10.83, 22.74], [0.75, 4.75, 21.42], [-6.28, 9.29, 21.09], [0.92, 6.33, 20.76], [-7.25, 10.61, 19.41], [0.7, 4.76, 19.17], [-6.37, 9.27, 18.71]], "largest_force_eV_per_A": 0.046}, "run_times": ["structure search with the learned potential PET-MAD and D3 (246 atoms): 411 s on 16 vCPUs (AMD EPYC).", "r²SCAN+rVV10 relaxation of a slab in our DFT code, 3 runs (120 to 246 atoms): 75 to 718 s each on 16 vCPUs (AMD EPYC, Intel Xeon).", "r²SCAN+rVV10 single point of a slab in our DFT code, 3 runs (120 to 246 atoms): 32 to 399 s each on 16 vCPUs (AMD EPYC)."]}